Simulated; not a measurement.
{"formula": "Rb2S2", "space_group": "P-62m", "property": "point defect", "of": {"defect": "As on S's site", "site": ["S", "4h", "1/3", "2/3", 0.1786]}, "method": {"name": "DD-RSH-CAM supercell at one k-point, with the atoms held where r²SCAN+rVV10 left them after a search in PBEsol, and corrected for its size", "program": "VASP 6.6.1, with our DFT code for the band gap and the permittivities, and pydefect 0.10.1 for the correction", "known_error": "Four deep acceptors' levels were 0.4 to 1.2 eV deeper than measured."}, "notes": ["Charges from +1 to −1 were calculated, in a supercell of 48 atoms whose images lie 10.7 Å apart. There, at one mean-value k-point, away from Γ, VASP relaxed eleven defect structures with PBEsol, and then, with r²SCAN+rVV10, the best at each charge that the defect held. A relaxation stops, often at its first step in the second functional, once it is predicted to gain under 4 meV more in the first or 8 meV in the second, and that gain is counted. One that runs out of steps may have up to 50 meV left. The size correction (after Kumagai and Oba) uses a static permittivity of 4.7 to 6.4 by axis. Of two sites it is on the one that is lowest at a charge of −1, by 0.05 eV in PBEsol. Its other charges were started only there, and on another site its levels may differ.", "Each charge's spin was chosen at a k-point that splits degenerate levels, and in PBEsol unless another came close there, so a higher one may be the true one. Only the nearest neighbours are listed, so longer bonds may be left out.", "The remaining notes are on the crystal's structure and ground state.", "The gap in r²SCAN+rVV10 is typically 20 to 30% too narrow, by our tests."], "caution": "Some of these results are doubtful; see the notes after them.", "values": {"host_band_gap_eV": 4.3, "stable_charges": [1, 0, -1], "transition_levels": [{"charges": "+1/0", "above_valence_band_eV": 1.61, "below_conduction_band_eV": 2.69}, {"charges": "0/-1", "above_valence_band_eV": 3.13, "below_conduction_band_eV": 1.17}]}, "structure": {"cell": {"a": 8.855, "c": 5.981}, "sites": [["Rb", "3f", 0.3054, 0, 0], ["Rb", "3g", 0.6408, 0, 0.5], ["S", "2e", 0, 0, 0.3228], ["S", "4h", "1/3", "2/3", 0.1786]], "relaxed_in": "r²SCAN+rVV10", "starting_structure": "a calculated one from the Materials Project"}, "ground_state": {"method": "r²SCAN+rVV10", "program": "our DFT code", "energy_above_hull_meV_per_atom": 0, "magnetic_order": "none"}, "notes_on_the_results": {"notes": ["VASP then ran DD-RSH-CAM on three of the defect's structures and on the perfect cell, with the atoms held. Those are the states that were stable in r²SCAN or might become so, and the hybrid hasn't tested any other charge. The valence-band top is the perfect cell's highest level, moved by r²SCAN's step from its k-point to the true top, and the gap of 4.3 eV is DD-RSH-CAM's by our DFT code. DD-RSH-CAM's share of exact exchange falls from 100% at short range to 34% at long range, which is the inverse of the crystal's electronic permittivity, and is half way between at 0.4 Å.", "As the Fermi level rises through the gap, the defect's charge goes from +1 to 0, then −1. (+1/0) lies 1.61 eV above the valence-band top and 2.69 eV below the conduction-band bottom. (0/−1) lies 3.13 eV above the valence-band top and 1.17 eV below the conduction-band bottom.", "Counting from the valence-band top, the study from r²SCAN+rVV10's energies, in HSE06's gap of 2.7 eV, has (+1/0) at 0.67 eV; (0/−1) at 2.05 eV. That puts (+1/0) 2.01 eV and (0/−1) 0.62 eV below HSE06's conduction-band bottom.", "At a charge of −1, it has 1 S at 2.37 Å, where S had 1 S at 2.14 Å. At a charge of 0, with one unpaired electron and 70% of the atoms' spin on one As, it has 1 S at 2.25 Å, where S had 1 S at 2.14 Å. At a charge of +1, with two unpaired electrons and 68% of the atoms' spin on one As, it has 1 S at 2.15 Å, where S had 1 S at 2.14 Å.", "At a charge of +1, DD-RSH-CAM leaves a force of 0.9 eV/Å, net of any in the perfect cell, on an atom, so that state might gain up to some tenths of an eV by relaxing.", "In the study in r²SCAN, the last electron at a charge of −1 is bound hardly more deeply, if at all, than one that traps itself in the perfect crystal, which gains at least 0.64 eV with its self-interaction avoided. So it may belong or pass to the host, and that charge may not be stable.", "Another form of this crystal is 1 meV per atom lower, so this one may be unstable to a distortion that this supercell can't hold."]}, "run_times": {"this_property": ["Our DFT code, r²SCAN DFPT permittivity and Born charges with their ground state (12 atoms, 45 k-points, further k-points of its own for the field's response): 17 s on 16 vCPUs (AMD EPYC).", "Our DFT code, RPA@r²SCAN dielectric matrix at one q-point with its ground state (12 atoms, 2 k-points, 1,694 empty bands, 150 eV screening cutoff): 53 s on 16 vCPUs (AMD EPYC).", "Our DFT code, DD-RSH-CAM single point (12 atoms, 36 k-points): 57 s on 16 vCPUs (AMD EPYC).", "Our DFT code, r²SCAN single point, 2 runs (12 atoms): 10 s (36 k-points) and 16 s (175 k-points) on 4 vCPUs (AMD EPYC).", "Our DFT code, r²SCAN single point with band energies (12 atoms, 36 k-points, bands at 45 k-points): 9 s on 16 vCPUs (AMD EPYC).", "Our DFT code, r²SCAN single point with band energies, 2 runs (12 atoms, 36 k-points): 13 s (bands at 13 k-points) and 15 s (bands at 11 k-points) on 4 vCPUs (AMD EPYC).", "Our DFT code, HSE06 single point (12 atoms, 36 k-points): 38 s on 16 vCPUs (AMD EPYC).", "Our DFT code, r²SCAN single point with band energies (12 atoms, 80 k-points, bands at 4 k-points): 12 s on 4 vCPUs (AMD EPYC).", "Our DFT code, r²SCAN DFPT Γ-point phonons, permittivity and Born charges with their ground state (12 atoms, 45 k-points, further k-points of its own for the field's response): 40 s on 16 vCPUs (AMD EPYC).", "pydefect, finite-size charge corrections, 12 runs: 2 to 6 s each on 4 vCPUs (AMD EPYC), summing to 42 s.", "Its runs, timed or not, include those on the perfect crystal, and the semilocal search for the defect's structures."]}}